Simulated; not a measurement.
{"formula": "VS", "space_group": "P-6m2", "property": "magnetic ground state among collinear orders", "method": {"name": "r²SCAN", "program": "dft", "known_error": "On metals of V to Ni other than oxides and halides in our tests, it told rightly whether a magnet has a net moment or is an antiferromagnet in 82 of 96, made strong magnets' net moments 14% too large on average, and gave moments to 13 of 22 that have no magnetic order. Its competing phases and elements may have used any of our builds. Put on one zero, their energies agreed within 0.13 meV per atom in nine of ten, but about one magnetic run in fifty ended in another state."}, "notes": ["The moments are spins alone, and a site's is that within a sphere whose radius is about 0.4 of its atom's shortest bond.", "Plain r²SCAN's moments in the antiferromagnetic metals that we tested were about right where the measured ones are large, but 1 to 2 μB too high where those are about 2 μB or less. Plain r²SCAN also gives moments, small or large, to many metals that have no magnetic order.", "Without a U, r²SCAN can turn an insulating sulfide or selenide with moments into a metal, as r²SCAN did GaV₄S₈ in our tests, though most such metals had no gap in HSE06 either."], "caution": "Some of these results are doubtful; see the notes after them.", "structure": {"cell": {"a": 3.154, "c": 3.081}, "sites": [["V", "1a", 0, 0, 0], ["S", "1d", "1/3", "2/3", 0.5]], "relaxed_in": "r²SCAN", "starting_structure": "a calculated one from the Open Quantum Materials Database"}, "values": {"magnetic_order": "antiferromagnetic", "kind_of_order_is_decided_in_this_method": true, "net_moment_μB_per_formula_unit": 0.0, "site_moments_μB": {"V": [0.61, -0.61]}, "list_of_orders": [{"order": "the ground state's order (spins opposed in 2/3 of the V–V pairs at 3.15 Å, 2/3 at 4.39 Å and 2/3 at 5.45 Å)", "energy_meV_per_magnetic_atom": -6.2}, {"order": "parallel spins (0.3 μB on V)", "energy_meV_per_magnetic_atom": 0}, {"order": "no moments", "energy_meV_per_magnetic_atom": 0.7}, {"order": "spins opposed in 2/3 of the V–V pairs at 3.15 Å, 2/3 at 4.39 Å and 1/3 at 5.45 Å (0.3 μB on V)", "energy_meV_per_magnetic_atom": 1.0}]}, "ground_state": {"method": "r²SCAN", "program": "dft", "energy_above_hull_meV_per_atom": 312}, "notes_on_the_results": {"notes": ["By their coarse meshes of k-points, the list's energies can be several meV off.", "The crystal lies 312 meV per atom above another structure of this formula, one from the Materials Project in space group P6_3/mmc.", "Another structure of this formula, one from the Materials Project in space group Cmcm, lies 312 meV per atom below the crystal.", "Spins are parallel out to 3.08 Å, and opposed in 2/3 of the V–V pairs at 3.15 Å and in 2/3 at 4.41 Å. The spins form alternating (100) layers, 2.7 Å apart. DFT often gives a metal weak moments that the real one lacks, so this one's may not be real.", "This is the lowest state found from six collinear starts. The list's distances and energies, per V, are from rougher runs with fewer k-points, on the structure relaxed from parallel spins. With the two compared states relaxed and with the full k-points, this state lies 8.7 meV per V below parallel spins.", "In its magnetic order, a distortion strains the crystal by up to 0.6%, which is averaged out in the structure that is given."]}}